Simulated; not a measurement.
{"formula": "AcZn2VN4", "space_group": "I-42m", "property": "effective masses", "method": {"name": "r²SCAN without spin–orbit coupling or phonons, as the bare bands' conductivity masses, averaged over each edge's carriers at 300 K", "program": "The DFT code and BoltzTraP2 26.3.1", "known_error": "In our tests against HSE06 with spin–orbit coupling, r²SCAN's mean masses were 8% off for the electrons of 12 semiconductors and 13% off for the holes of nine, which were mostly too light."}, "notes": ["A carrier's mass is the harmonic mean over directions.", "The distance to the next band is the least at one k-point, among the states within 0.1 eV of the edge.", "Coordinates of k are in the reciprocal axes of the conventional cell.", "The remaining notes are on the crystal's structure and ground state.", "The gap in r²SCAN is typically 20 to 30% too narrow, by our tests."], "structure": {"cell": {"a": 5.37, "c": 7.349}, "sites": [["Zn", "4d", 0, 0.5, 0.25], ["Ac", "2a", 0, 0, 0], ["V", "2b", 0, 0, 0.5], ["N", "8i", 0.1922, 0.1922, 0.3526]], "relaxed_in": "r²SCAN", "starting_structure": "a calculated one from the Alexandria database"}, "values": {"electron_mass_mₑ": 1.1, "electron_masses_by_direction_mₑ": {"in the ab plane": 1.5, "along c": 0.67}, "electron_density_of_states_mass_mₑ": 1.1, "effective_density_of_conduction_states_at_300_K_per_cm3": 2.9e+19, "conduction_bottom_at": "zone-boundary point k = (0, 0, 1)", "distance_to_the_next_conduction_band_eV": 0.74, "hole_mass_mₑ": 0.75, "hole_masses_by_direction_mₑ": {"in the ab plane": 0.61, "along c": 1.4}, "hole_density_of_states_mass_mₑ": 1.4, "effective_density_of_valence_states_at_300_K_per_cm3": 4e+19, "valence_top_at": "zone-boundary point k = (0.5, 0.5, 0)", "distance_to_the_next_valence_band_eV": 0.67}, "ground_state": {"method": "r²SCAN", "program": "dft", "energy_above_hull_meV_per_atom": 0, "magnetic_order": "none"}, "run_times": {"this_property": ["r²SCAN single point with band energies, 4 runs (8 atoms, 5×5×5 k-mesh): from 11 s (bands at 77 k-points) to 28 s (bands at 242 k-points) on 4 vCPUs (Intel Xeon), summing to 81 s.", "r²SCAN single point with band energies, 2 runs (8 atoms, 5×5×5 k-mesh, bands at 320 k-points): 11 to 12 s each on 16 vCPUs (Intel Xeon).", "BoltzTraP2, band interpolation and Boltzmann transport (8 atoms, 4 bands, 570 irreducible k-points): 33 s on 4 vCPUs (Intel Xeon).", "Together these used 14 vCPU-minutes."]}}